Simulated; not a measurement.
{"formula": "BiIn2AlS6", "space_group": "C2/c", "property": "electric field gradients and quadrupole couplings", "method": {"name": "r²SCAN+rVV10", "program": "dft", "known_error": "In our tests on 74 crystals, 83 quadrupole couplings of various elements lay typically 10% from the measured ones, and within 25% four times in five, though small ones can be far off."}, "notes": ["The gradients are for atoms at rest. Vzz is the tensor's principal value of largest size. A coupling is the size of eQVzz/h, for the isotope's tabulated quadrupole moment Q (Stone, IAEA, INDC(NDS)-0833, 2021, and for Bi arXiv:2503.19488). A site's number counts its element's sites in the structure's order. The gradients are calculated with harder PAW data than usual, which can change the gradients at elements other than Bi by about a tenth.", "Spin–orbit coupling is left out, which can move the gradients at and beside Bi and In. In our tests it moved some heavy elements' by next to nothing, and Bi's in Bi₂Se₃ by over half.", "The remaining notes are on the crystal's structure and ground state.", "Without spin–orbit coupling, the gap in r²SCAN+rVV10 of a compound of Pb, Bi or Po can be far wider than the real one, as it is in PbTe and Bi₂Te₃.", "With spin–orbit coupling a gap in r²SCAN+rVV10 is usually too narrow, so it needn't be nearer the real one than the gap without."], "caution": "Some of these results are doubtful; see the notes after them.", "structure": {"cell": {"a": 11.967, "b": 13.047, "c": 6.923, "beta": 112.37}, "sites": [["Bi", "4e", 0, 0.0997, 0.25], ["In", "8f", 0.1203, 0.4139, 0.1543], ["Al", "4e", 0, 0.8246, 0.25], ["S", "8f", 0.1269, 0.2312, 0.0651], ["S", "8f", 0.1204, 0.4116, 0.5161], ["S", "8f", 0.1297, 0.0676, 0.6777]], "relaxed_in": "r²SCAN+rVV10", "starting_structure": "a calculated one from the Alexandria database"}, "values": {"sites": {"Bi": {"Vzz_1e21_V_per_m2": 9.38, "asymmetry": 0.86, "Vzz_axis": "along a", "isotope": "209Bi", "quadrupole_coupling_size_MHz": 95.7, "highest_NQR_line_MHz": 14.9}, "In": {"Vzz_1e21_V_per_m2": -10.8, "asymmetry": 0.61, "isotope": "115In", "quadrupole_coupling_size_MHz": 202, "highest_NQR_line_MHz": 32.7}, "Al": {"Vzz_1e21_V_per_m2": -2.3, "asymmetry": 0.48, "isotope": "27Al", "quadrupole_coupling_size_MHz": 8.16, "highest_NQR_line_MHz": 2.35}, "S1": {"Vzz_1e21_V_per_m2": -7.99, "asymmetry": 0.67, "isotope": "33S", "quadrupole_coupling_size_MHz": 13.4, "highest_NQR_line_MHz": 7.18}, "S2": {"Vzz_1e21_V_per_m2": -6.27, "asymmetry": 0.97, "isotope": "33S", "quadrupole_coupling_size_MHz": 10.5, "highest_NQR_line_MHz": 6.03}, "S3": {"Vzz_1e21_V_per_m2": -2.36, "asymmetry": 0.65, "isotope": "33S", "quadrupole_coupling_size_MHz": 3.95, "highest_NQR_line_MHz": 2.11}}}, "ground_state": {"method": "r²SCAN+rVV10", "program": "dft", "energy_above_hull_meV_per_atom": 86, "magnetic_order": "none"}, "notes_on_the_results": {"notes": ["By Löwdin's projections, Bi's p orbital along the axis of Vzz holds 0.68 electrons, and the two across it 0.70 each on average. These counts move charge from anions to cations, so they compare only between sites with like neighbours, and to about 0.03 electron. In our tests an imbalance of under 0.2 electron followed the gradient poorly.", "Where the asymmetry is near 1, Vzz's sign and axis say little."]}, "run_times": {"this_property": ["r²SCAN+rVV10 single point with electric field gradients (20 atoms, 90 k-points, 800 eV cutoff): 32 s on 16 vCPUs (AMD EPYC).", "r²SCAN+rVV10 single point (20 atoms, 90 k-points): 18 s on 16 vCPUs (AMD EPYC).", "Together these used 13 vCPU-minutes."]}}